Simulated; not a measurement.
{"formula": "Y3Zn9In2", "space_group": "Immm", "property": "electric field gradients and quadrupole couplings", "method": {"name": "r²SCAN", "program": "dft", "known_error": "In our tests on 74 crystals, 83 quadrupole couplings of various elements lay typically 10% from the measured ones, and within 25% four times in five, though small ones can be far off."}, "notes": ["The gradients are for atoms at rest. Vzz is the tensor's principal value of largest size. A coupling is the size of eQVzz/h, for the isotope's tabulated quadrupole moment Q (Stone, IAEA, INDC(NDS)-0833, 2021). A site's number counts its element's sites in the structure's order.", "Spin–orbit coupling is left out, which can move the gradients at and beside In. In our tests it moved some heavy elements' by next to nothing, and Bi's in Bi₂Se₃ by over half."], "caution": "Some of these results are doubtful; see the notes after them.", "structure": {"cell": {"a": 4.268, "b": 9.586, "c": 12.87}, "sites": [["Y", "2a", 0, 0, 0], ["Y", "4i", 0, 0, 0.2985], ["Zn", "2d", 0.5, 0, 0.5], ["Zn", "8l", 0, 0.2718, 0.1513], ["Zn", "8l", 0, 0.3713, 0.3373], ["In", "4h", 0, 0.2003, 0.5]], "relaxed_in": "r²SCAN", "starting_structure": "a calculated one from the Alexandria database"}, "values": {"sites": {"Y1": {"Vzz_1e21_V_per_m2": -5.07, "asymmetry": 0.06}, "Y2": {"Vzz_1e21_V_per_m2": -2.72, "asymmetry": 0.58}, "Zn1": {"Vzz_1e21_V_per_m2": 1.49, "asymmetry": 0.68, "isotope": "67Zn", "quadrupole_coupling_size_MHz": 4.4, "highest_NQR_line_MHz": 1.23}, "Zn2": {"Vzz_1e21_V_per_m2": -4.03, "asymmetry": 0.96, "isotope": "67Zn", "quadrupole_coupling_size_MHz": 11.9, "highest_NQR_line_MHz": 3.17}, "Zn3": {"Vzz_1e21_V_per_m2": -1.67, "asymmetry": 0.41, "isotope": "67Zn", "quadrupole_coupling_size_MHz": 4.93, "highest_NQR_line_MHz": 1.43}, "In": {"Vzz_1e21_V_per_m2": -7.36, "asymmetry": 0.69, "Vzz_axis": "along c", "isotope": "115In", "quadrupole_coupling_size_MHz": 137, "highest_NQR_line_MHz": 22.0}}}, "ground_state": {"method": "r²SCAN", "program": "dft", "energy_above_hull_meV_per_atom": 42, "magnetic_order": "none"}, "notes_on_the_results": {"notes": ["By Löwdin's projections, In's p orbital along the axis of Vzz holds 1.18 electrons, and the two across it 1.05 each on average. These counts move charge from anions to cations, so they compare only between sites with like neighbours, and to about 0.03 electron. In our tests an imbalance of under 0.2 electron followed the gradient poorly.", "At Y1, Y2, Zn1, Zn2 and Zn3, a coarser mesh of k-points may change the gradient by up to a quarter, or by 0.04 × 10²¹ V/m² where it is small.", "Where the asymmetry is near 1, Vzz's sign and axis say little."]}, "run_times": {"this_property": ["r²SCAN single point with electric field gradients, 2 runs (14 atoms): 17 s (400 k-points) and 21 s (675 k-points) on 16 vCPUs (AMD EPYC).", "r²SCAN single point (14 atoms, 400 k-points): 19 s on 16 vCPUs (AMD EPYC).", "Together these used 15 vCPU-minutes."]}}